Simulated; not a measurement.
{"material": "La₅Si₃ on In₂AsP(110)", "family": "metallic compounds on III–V and II–VI semiconductors", "design": {"semiconductor": "In2AsP", "face": "(110)", "contact": "La5Si3"}, "name": "La₅Si₃ on In₂AsP(110)", "semiconductor": "In2AsP", "semiconductor_face": "(110)", "contact": "La5Si3", "contact_structure": "relaxed from COD 1531377", "contact_space_group": "I4/mcm", "spin": "none, so any magnetic order is left out", "terminating_element": null, "segregated_element": null, "method": "Periodic cells of alternating semiconductor and contact, each with two interfaces and its own orientation of the contact, which takes the strain. The learned potential PET-MAD chose each cell's endings and arrangement. Our DFT code then relaxed all but the semiconductor's middle in r²SCAN (PAW, 480 eV). A barrier joins r²SCAN's Fermi level to the bulk's HSE06 band edges through the electrostatic potential in that middle, with spin–orbit coupling in the valence edge. It and the interface energy are means of the cell's two interfaces. The interface energy is against the bulk semiconductor and the strained contact, whose strain energy is the learned potential's, at the chemical potentials given, which are in the middle of any range that is left free, and against the pure element for any added atoms. That with no reservoir has each cell at the potentials that favour it least, of those that the two crystals allow with the difference between the two mixed elements held as given. A relaxation has settled once its forces are under 0.12 eV/Å and the next step promises under 0.03 eV, or once they are under 0.35 eV/Å and two steps have gained under 0.03 eV.", "check_against_measurements": {"summary": "This method failed its comparison with measurements on such contacts. Against 47 published barriers of cleanly laid contacts on III–V crystals, nearly all pure metals and two on an antimony-covered face, it was 0.30 eV off (root mean square), and 0.19 eV too low on average. The difference between two contacts on one crystal was 0.22 eV off, which is worse than the 0.17 eV of predicting none, though the difference between two semiconductors under one metal did beat that. These compounds, the ordered alloys and interface energies are unchecked. So these values are this method's, and aren't known to be a real contact's.", "properties": {}}, "notes": ["arsenic's chemical potential is against its layers as r²SCAN relaxed them, which lie much further apart than in grey arsenic", "every interface is clean and at 0 K; the search lets the outer 3 to 4 Å of each crystal mix, which for a reactive metal can take up most or all of the contact, as that may be only 11 Å thick", "the search is short and can miss the lowest arrangement, and the barriers have no image lowering or band bending", "the k-mesh is shifted to leave out the zone's centre, so states at a band's very edge aren't sampled; a negative barrier means that the Fermi level lies in the band, and its size is rough", "VASP supplied the band edges' small steps from the k-mesh to the true extrema, and the spin–orbit shift", "the two mixed elements' chemical potentials differ as the energies of formation of InAs and InP do, or as nearly as the contact allows", "In₂AsP is an ordered crystal, which stands for the alloy with equal parts"], "caution": "Some of these results are doubtful; see the notes after them.", "electron_barrier_eV": 0.04, "hole_barrier_eV": 0.71, "hse06_band_gap_eV": 0.75, "interface_energy_J_per_m2": -1.27, "interface_energy_with_no_reservoir_J_per_m2": -0.93, "values_are": "means over the cells", "cells_without_a_result": 0, "barrier_standard_error_eV": 0.14, "barrier_standard_error_is": "from the 0.14 eV by which such a contact's cells usually scatter", "chemical_potentials_against_the_elements_eV": {"In": -0.37, "As": -0.39, "P": -0.37, "La": -0.54, "Si": -0.9}, "cells": [{"contact_face": "(112)", "contact_strains_percent": [5.3, -5.3], "area_angstrom2": 102.0, "formula": "As25In53La29P29Si13", "electron_barrier_eV": 0.04, "hole_barrier_eV": 0.71, "interface_energy_J_per_m2": -1.27, "rough_electron_barriers_at_the_semiconductors_upper_and_lower_faces_from_the_field_in_its_middle_eV": [-0.08, 0.17], "k_mesh": [4, 2, 1], "largest_force_eV_per_angstrom": 0.075, "relaxation_settled": true, "thickest_mixed_layer_angstrom": 5.7, "contact_atoms": 42, "contact_atoms_over_3.6_angstrom_from_the_semiconductors": 12, "structure_from_the_learned_potential": {"lattice_angstrom": [[8.496, 0.0, 0.0], [0.0, 12.002, 0.0], [-0.978, -5.764, 40.415]], "species": ["La", "Si", "La", "La", "P", "In", "La", "La", "La", "P", "P", "As", "La", "La", "In", "P", "In", "La", "In", "P", "As", "As", "In", "As", "In", "As", "In", "In", "In", "In", "P", "P", "In", "P", "In", "P", "As", "As", "As", "As", "In", "In", "In", "In", "In", "P", "In", "P", "In", "P", "In", "P", "As", "As", "As", "As", "In", "In", "In", "In", "In", "P", "In", "P", "In", "P", "In", "P", "As", "As", "As", "As", "In", "In", "In", "In", "In", "P", "In", "P", "In", "P", "In", "P", "As", "In", "In", "As", "In", "As", "In", "As", "In", "P", "In", "P", "P", "In", "In", "P", "In", "In", "As", "In", "In", "La", "La", "La", "P", "In", "In", "In", "La", "As", "In", "As", "P", "In", "La", "P", "La", "La", "As", "Si", "La", "La", "P", "La", "Si", "Si", "Si", "Si", "Si", "La", "Si", "La", "La", "La", "La", "La", "La", "La", "La", "Si", "La", "Si", "Si", "Si", "Si"], "cartesian_positions_angstrom": [[2.761, 9.203, -16.491], [0.748, 3.254, -16.08], [6.851, 0.974, -15.706], [6.816, 5.176, -15.677], [4.731, 7.211, -15.16], [1.199, 11.522, -14.955], [3.209, 2.069, -14.826], [1.951, 6.2, -14.842], [7.319, 8.949, -14.007], [5.771, 3.08, -13.978], [1.695, 9.043, -13.792], [7.617, 11.809, -13.054], [8.362, 2.728, -12.522], [4.857, 5.306, -12.3], [8.228, 6.06, -12.21], [2.658, 1.999, -11.953], [2.33, 7.46, -11.79], [1.916, 11.119, -11.733], [5.287, 1.288, -11.809], [6.27, 7.657, -11.648], [8.41, 4.477, -9.876], [4.279, 10.684, -9.758], [2.183, 3.017, -9.556], [0.085, 10.529, -9.536], [6.385, 9.068, -9.537], [4.222, 4.64, -9.519], [6.227, 2.912, -9.501], [2.215, 8.918, -9.334], [8.457, 5.985, -7.518], [4.238, 12.018, -7.485], [2.127, 1.519, -7.466], [6.396, 7.533, -7.456], [0.023, 0.046, -7.432], [6.375, 1.476, -7.404], [4.304, 6.083, -7.362], [2.123, 7.402, -7.344], [0.0, 10.502, -5.309], [0.0, 4.501, -5.309], [4.248, 10.502, -5.309], [4.248, 4.501, -5.309], [6.372, 8.954, -5.309], [6.372, 2.953, -5.309], [2.124, 8.954, -5.309], [2.124, 2.953, -5.309], [0.0, 0.047, -3.186], [6.372, 7.501, -3.186], [0.0, 6.048, -3.186], [6.372, 1.5, -3.186], [4.248, 0.047, -3.186], [2.124, 7.501, -3.186], [4.248, 6.048, -3.186], [2.124, 1.5, -3.186], [0.0, 10.502, -1.062], [0.0, 4.501, -1.062], [4.248, 10.502, -1.062], [4.248, 4.501, -1.062], [6.372, 8.954, -1.062], [6.372, 2.953, -1.062], [2.124, 8.954, -1.062], [2.124, 2.953, -1.062], [0.0, 0.047, 1.062], [6.372, 7.501, 1.062], [0.0, 6.048, 1.062], [6.372, 1.5, 1.062], [4.248, 0.047, 1.062], [2.124, 7.501, 1.062], [4.248, 6.048, 1.062], [2.124, 1.5, 1.062], [0.0, 10.502, 3.186], [0.0, 4.501, 3.186], [4.248, 10.502, 3.186], [4.248, 4.501, 3.186], [6.372, 8.954, 3.186], [6.372, 2.953, 3.186], [2.124, 8.954, 3.186], [2.124, 2.953, 3.186], [0.0, 0.047, 5.309], [6.372, 7.501, 5.309], [0.0, 6.048, 5.309], [6.372, 1.5, 5.309], [4.248, 0.047, 5.309], [2.124, 7.501, 5.309], [4.248, 6.048, 5.309], [2.124, 1.5, 5.309], [4.266, 10.425, 7.248], [2.111, 8.956, 7.381], [6.393, 8.924, 7.386], [8.486, 10.462, 7.432], [2.061, 2.985, 7.443], [4.258, 4.451, 7.502], [6.415, 2.895, 7.546], [8.471, 4.63, 7.591], [4.314, 0.035, 9.28], [2.051, 1.24, 9.383], [4.236, 5.983, 9.643], [6.203, 7.689, 9.643], [2.33, 7.782, 9.653], [0.011, 6.343, 9.697], [8.418, 11.726, 9.713], [6.403, 1.43, 9.75], [4.209, 9.55, 10.552], [2.013, 2.33, 11.637], [8.342, 10.132, 11.965], [0.633, 4.903, 12.056], [3.726, 4.772, 12.202], [6.06, 0.07, 12.387], [6.396, 7.658, 12.591], [2.102, 7.82, 12.782], [4.243, 9.873, 13.089], [0.071, 2.46, 13.727], [3.595, 1.817, 14.119], [5.744, 3.939, 14.146], [1.444, 11.258, 14.257], [4.336, 6.521, 14.454], [8.225, 5.224, 14.806], [7.201, 0.438, 15.183], [1.863, 8.729, 15.578], [7.842, 8.272, 15.762], [4.762, 9.485, 15.919], [3.82, 3.559, 16.233], [2.255, 6.083, 16.68], [1.221, 2.023, 16.877], [3.204, 11.733, 17.216], [7.792, 11.156, 17.059], [5.802, 5.648, 17.26], [5.586, 1.399, 17.514], [8.412, 4.565, 17.734], [1.47, 9.525, 18.365], [3.403, 3.558, 18.44], [4.25, 10.569, 19.12], [4.189, 8.044, 18.89], [8.378, 6.405, 19.166], [8.249, 0.322, 19.164], [6.958, 9.272, 19.236], [5.108, 3.364, 20.026], [2.735, 1.112, 20.17], [2.671, 5.696, 20.302], [8.07, 3.316, 20.408], [5.872, 6.357, 21.116], [5.834, 0.324, 21.203], [3.642, 9.331, 21.921], [0.49, 11.51, 22.129], [0.462, 7.118, 22.27], [6.673, 9.336, 22.454], [4.731, 3.325, 23.024], [7.422, 4.531, 23.321], [7.503, 1.991, 23.404], [3.273, 0.479, 23.182], [3.341, 6.38, 23.181]]}, "structure_relaxed_in_r2scan": {"lattice_angstrom": [[8.496, 0.0, 0.0], [0.0, 12.002, 0.0], [-1.148, -5.786, 40.502]], "species": ["La", "Si", "La", "La", "P", "In", "La", "La", "La", "P", "P", "As", "La", "La", "In", "P", "In", "La", "In", "P", "As", "As", "In", "As", "In", "As", "In", "In", "In", "In", "P", "P", "In", "P", "In", "P", "As", "As", "As", "As", "In", "In", "In", "In", "In", "P", "In", "P", "In", "P", "In", "P", "As", "As", "As", "As", "In", "In", "In", "In", "In", "P", "In", "P", "In", "P", "In", "P", "As", "As", "As", "As", "In", "In", "In", "In", "In", "P", "In", "P", "In", "P", "In", "P", "As", "In", "In", "As", "In", "As", "In", "As", "In", "P", "In", "P", "P", "In", "In", "P", "In", "In", "As", "In", "In", "La", "La", "La", "P", "In", "In", "In", "La", "As", "In", "As", "P", "In", "La", "P", "La", "La", "As", "Si", "La", "La", "P", "La", "Si", "Si", "Si", "Si", "Si", "La", "Si", "La", "La", "La", "La", "La", "La", "La", "La", "Si", "La", "Si", "Si", "Si", "Si"], "cartesian_positions_angstrom": [[2.851, 9.22, -16.465], [0.837, 3.2, -16.09], [6.866, 0.961, -15.685], [6.923, 5.203, -15.699], [4.78, 7.203, -15.217], [1.198, 11.417, -14.945], [3.216, 1.908, -14.684], [2.052, 6.155, -14.792], [7.411, 8.893, -13.951], [5.755, 3.122, -14.11], [1.823, 9.029, -13.778], [7.76, 11.788, -13.088], [8.244, 2.735, -12.454], [4.804, 5.196, -12.246], [8.191, 6.073, -12.125], [2.566, 2.262, -11.964], [2.325, 7.411, -11.763], [2.021, 11.207, -11.76], [5.183, 0.922, -11.928], [6.151, 7.623, -11.665], [8.308, 4.47, -9.812], [4.252, 10.667, -9.697], [2.118, 3.084, -9.506], [0.065, 10.563, -9.605], [6.38, 9.068, -9.586], [4.205, 4.618, -9.464], [6.132, 2.769, -9.627], [2.168, 8.901, -9.354], [8.422, 5.99, -7.515], [4.23, 12.04, -7.47], [2.094, 1.512, -7.454], [6.386, 7.56, -7.463], [-0.012, 0.027, -7.457], [6.357, 1.491, -7.413], [4.295, 6.102, -7.368], [2.096, 7.409, -7.34], [0.0, 10.502, -5.309], [0.0, 4.501, -5.309], [4.248, 10.502, -5.309], [4.248, 4.501, -5.309], [6.372, 8.954, -5.309], [6.372, 2.953, -5.309], [2.124, 8.954, -5.309], [2.124, 2.953, -5.309], [0.0, 0.047, -3.186], [6.372, 7.501, -3.186], [0.0, 6.048, -3.186], [6.372, 1.5, -3.186], [4.248, 0.047, -3.186], [2.124, 7.501, -3.186], [4.248, 6.048, -3.186], [2.124, 1.5, -3.186], [0.0, 10.502, -1.062], [0.0, 4.501, -1.062], [4.248, 10.502, -1.062], [4.248, 4.501, -1.062], [6.372, 8.954, -1.062], [6.372, 2.953, -1.062], [2.124, 8.954, -1.062], [2.124, 2.953, -1.062], [0.0, 0.047, 1.062], [6.372, 7.501, 1.062], [0.0, 6.048, 1.062], [6.372, 1.5, 1.062], [4.248, 0.047, 1.062], [2.124, 7.501, 1.062], [4.248, 6.048, 1.062], [2.124, 1.5, 1.062], [0.0, 10.502, 3.186], [0.0, 4.501, 3.186], [4.248, 10.502, 3.186], [4.248, 4.501, 3.186], [6.372, 8.954, 3.186], [6.372, 2.953, 3.186], [2.124, 8.954, 3.186], [2.124, 2.953, 3.186], [0.0, 0.047, 5.309], [6.372, 7.501, 5.309], [0.0, 6.048, 5.309], [6.372, 1.5, 5.309], [4.248, 0.047, 5.309], [2.124, 7.501, 5.309], [4.248, 6.048, 5.309], [2.124, 1.5, 5.309], [4.285, 10.465, 7.263], [2.145, 8.97, 7.386], [6.403, 8.949, 7.377], [8.508, 10.475, 7.429], [2.065, 2.989, 7.449], [4.266, 4.46, 7.493], [6.429, 2.9, 7.545], [8.478, 4.65, 7.584], [4.359, 0.096, 9.304], [2.08, 1.274, 9.402], [4.271, 6.004, 9.641], [6.19, 7.747, 9.642], [2.384, 7.817, 9.66], [0.045, 6.339, 9.743], [8.445, 11.759, 9.718], [6.447, 1.501, 9.761], [4.276, 9.59, 10.514], [2.196, 2.366, 11.667], [8.334, 10.175, 11.938], [0.709, 4.93, 12.103], [3.754, 4.833, 12.22], [6.071, 0.143, 12.419], [6.451, 7.692, 12.588], [2.14, 7.879, 12.778], [4.336, 9.844, 13.076], [0.242, 2.47, 13.777], [3.599, 1.649, 14.283], [5.846, 3.704, 13.964], [1.397, 11.234, 14.276], [4.386, 6.466, 14.432], [8.151, 5.253, 14.75], [7.264, 0.51, 15.266], [1.839, 8.694, 15.564], [7.81, 8.208, 15.84], [4.723, 9.457, 15.95], [3.887, 3.523, 16.195], [2.249, 6.025, 16.567], [1.133, 2.104, 16.959], [3.153, 11.721, 17.192], [7.714, 11.11, 17.106], [5.908, 5.584, 17.3], [5.573, 1.338, 17.568], [8.576, 4.569, 18.075], [1.463, 9.518, 18.336], [3.468, 3.579, 18.387], [4.228, 10.49, 19.196], [4.158, 7.972, 18.902], [8.265, 6.479, 19.236], [8.234, 0.305, 19.214], [6.928, 9.236, 19.332], [5.064, 3.311, 20.049], [2.742, 1.05, 20.112], [2.456, 5.612, 20.18], [7.97, 3.231, 20.602], [5.802, 6.29, 21.201], [5.746, 0.184, 21.246], [3.556, 9.282, 22.024], [0.413, 11.503, 22.226], [0.418, 7.059, 22.42], [6.624, 9.302, 22.523], [4.619, 3.257, 23.008], [7.301, 4.503, 23.4], [7.419, 1.935, 23.536], [3.207, 0.387, 23.227], [3.273, 6.266, 23.14]]}}], "notes_on_the_results": {"notes": ["at electron barriers under 0.10 eV the Fermi level is inside r²SCAN's own conduction band, whose electrons may hold the barrier up", "in its cell the two crystals have mixed, so the interface isn't abrupt: the barrier there is that of the mixed layer found, and not of the contact's own crystal and face, and the interface energy includes the heat of that reaction, as far as this thin cell and short search let it go", "the search could add or remove atoms at the chemical potentials given, as if from a reservoir, and the interface energy includes what that gained; had the two crystals been their only source, with pure elements left over or the alloy's proportions shifted, the same cells would give −0.93 J/m², or less if those elements reacted in turn"]}, "run_times": ["structure search with the learned potential PET-MAD (149 atoms): 695 s on 16 vCPUs (AMD EPYC).", "r²SCAN relaxation in our DFT code (149 atoms): 305 s on 16 vCPUs (AMD EPYC).", "r²SCAN single point in our DFT code (149 atoms): 1,124 s on 16 vCPUs (AMD EPYC)."]}